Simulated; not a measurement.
{"formula": "Fe5Co2", "space_group": "R-3m", "property": "relaxed structure and formation energy", "method": {"name": "r²SCAN", "program": "dft", "known_error": "On magnetic metals in our tests, it missed measured formation enthalpies by 0.08 eV per atom and volumes by 2% on average. Its competing phases and elements may have used one too. Put on one zero, their energies agreed within 0.13 meV per atom in nine of ten, but about one magnetic run in fifty ended in another state."}, "notes": ["A learned potential took the relaxation's first steps, and DFT finished it. No distortion of lower symmetry was looked for, except any that an order of spins or orbitals brings, so the crystal may be unstable against one.", "The hull is built from a list of measured and predicted phases of these elements, in the same method. Most of those were relaxed by a learned potential and then loosely by DFT, which in a few left the potential's cell as it was.", "In our tests the cohesive energies of 22 transition metals missed by 0.4 eV per atom on average, and a compound carries its elements' errors in proportion.", "The states at the Fermi level are averaged over about 0.1 eV.", "A label such as Fe1 counts that element's sites, in the structure's order.", "The formation energy is relative to ferromagnetic bcc Fe and ferromagnetic fcc Co (lower in r²SCAN than its usual form).", "Our list of phases has no other structure of this formula, so none was compared.", "r²SCAN puts the magnetic metals Cr, Fe and Co too low in energy beside many of their compounds, so one that has been made can seem unstable, most of all where that element is among its competing phases. In our tests, the formation energies of CoSb, Co₂P, Zr₂Co, HfCo₂, FeGe, FeSi and Cr₃Si lay about 0.1 to 0.2 eV per atom above measured ones, but those of Pt's alloys with Cr or Fe (CrPt₃, FePt, FePt₃ and Fe₃Pt) lay about as far below.", "r²SCAN can give a metal moments that are too large, or that the real one lacks, and can choose the wrong order."], "structure": {"cell": {"a": 4.011, "c": 17.337}, "sites": [["Fe", "3a", 0, 0, 0], ["Fe", "6c", 0, 0, 0.1447], ["Fe", "6c", 0, 0, 0.4271], ["Co", "6c", 0, 0, 0.2857]], "relaxed_in": "r²SCAN", "before_relaxation": {"source": "a calculated one from the Alexandria database", "space_group": "R-3m", "cell": {"a": 4.031, "c": 17.252}, "sites": [["Fe", "3a", 0, 0, 0], ["Fe", "6c", 0, 0, 0.1437], ["Fe", "6c", 0, 0, 0.428], ["Co", "6c", 0, 0, 0.2859]]}}, "values": {"formation_energy_eV_per_atom": -0.146, "energy_above_hull_meV_per_atom": 0, "cohesive_energy_eV_per_atom": 4.83, "band_gap_eV": 0.0, "states_at_fermi_level_per_eV_per_atom": 0.29, "unenhanced_sommerfeld_coefficient_mJ_per_K2_per_mol_of_atoms": 0.68, "density_g_per_cm3": 8.19, "volume_Å3_per_atom": 11.5, "magnetic_order": "ferromagnetic", "kind_of_order_is_decided_in_this_method": true, "net_moment_μB_per_formula_unit": 17.28, "dimensions_of_bonding": 3, "is_polar": false, "nearest_neighbours_Å": {"Fe–Co": 2.44, "Fe–Fe": 2.44}, "neighbours": {"Fe1": "6 Co at 2.46 Å and 8 Fe (2 at 2.51 and 6 at 2.83 Å)", "Fe2": "10 Fe (7 at 2.44 to 2.51 and 3 at 2.84 Å) and 4 Co (1 at 2.44 and 3 at 2.86 Å)", "Fe3": "4 Co at 2.45 Å and 10 Fe at 2.48 to 2.84 Å", "Co": "11 Fe (8 at 2.44 to 2.46 and 3 at 2.86 Å) and 3 Co at 2.84 Å"}, "lowest_mixture_of_other_formulas": [{"formula": "Fe4Co", "space_group": "I4/mmm", "share_of_atoms": 0.51, "formation_energy_eV_per_atom": -0.109, "structure_is_from": "Alexandria"}, {"formula": "Fe5Co3", "space_group": "Im-3m", "share_of_atoms": 0.49, "formation_energy_eV_per_atom": -0.182, "structure_is_from": "the Materials Project"}], "energy_above_that_mixture_meV_per_atom": -2}, "notes_on_the_results": {"notes": ["The relaxed crystal is itself among the listed phases, one from Alexandria.", "Its electrons could fill whole bands, but these overlap the next by at least 1.71 eV."]}, "run_times": {"relaxation_and_ground_state": ["The learned potential PET-OMat, first guess at the structure, which DFT may not use (7 atoms): 7 s on 4 vCPUs (Intel Xeon).", "r²SCAN single point, 33 runs: from 5 s (7 atoms, 675 k-points, light settings) to 89 s (14 atoms, 392 k-points, spin-polarised, light settings) on 4 vCPUs, summing to 15 min.", "r²SCAN single point (14 atoms, 350 k-points, spin-polarised, light settings): 16 s on 16 vCPUs (Intel Xeon).", "r²SCAN relaxation, 5 runs (spin-polarised): from 17 s (7 atoms, 500 k-points, 6 steps) to 2.3 min (14 atoms, 240 k-points, 11 steps) on 4 vCPUs, summing to 6.6 min.", "r²SCAN relaxation (28 atoms, 120 k-points, spin-polarised, 6 steps): 5.3 min on 16 vCPUs (Intel Xeon).", "r²SCAN single point, 4 runs (7 atoms, 675 k-points, spin-polarised, light settings): 51 s to 3.4 min each on 4 vCPUs, summing to 9.6 min.", "r²SCAN single point (14 atoms, 350 k-points, spin-polarised, light settings): 3.1 min on 32 vCPUs (AMD EPYC).", "r²SCAN single point, 2 runs (14 atoms, 392 k-points, spin-polarised, light settings): 87 s to 2.5 min each on 16 vCPUs (AMD EPYC).", "r²SCAN single point (14 atoms, 392 k-points, spin-polarised, light settings): 47 s on one H100 GPU.", "r²SCAN single point, with its SCF unconverged, 4 runs (14 atoms, spin-polarised, light settings): from 5.9 min (392 k-points) to 14 min (350 k-points) on 4 vCPUs (Intel Xeon), summing to 38 min.", "r²SCAN single point with band energies (7 atoms, 1,323 k-points, bands at 264 k-points, spin-polarised): 36 s on 4 vCPUs (Intel Xeon 6975P-C).", "Together these used 8.9 vCPU-hours and 47 s of an H100."]}}